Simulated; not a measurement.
{"formula": "Na2LiP3O9·4H2O", "space_group": "P-1", "property": "elastic stiffness", "method": {"name": "r²SCAN, from the stresses under strains of about 1% with the atoms relaxed, at 0 K", "program": "dft", "known_error": "In our tests of r²SCAN on semiconductors and insulators without moments, the bulk modulus was typically 6% from the measured one (167 crystals), and the shear modulus 4%, mostly too high (57)."}, "notes": ["The constants are the independent ones, in Voigt's notation, with x along a and y in the plane of a and b.", "The first three moduli are a polycrystal's, as Hill's means of Reuss's and Voigt's bounds, and they give the sound speeds and the Debye temperature. The hydrostatic bulk modulus is a single crystal's, in the limit of zero pressure. The minimum conductivity is Cahill's estimate of what vibrations alone would carry in the same solid fully disordered, at high temperature, and isn't the crystal's.", "An elastically stable crystal can still have unstable vibrations.", "The remaining notes are on the crystal's structure and ground state.", "The gap in r²SCAN is typically 20 to 30% too narrow, by our tests."], "structure": {"cell": {"a": 6.88, "b": 9.333, "c": 9.785, "alpha": 94.95, "beta": 104.34, "gamma": 108.15}, "sites": [["Na", "2i", 0.0643, 0.4494, 0.3457], ["Na", "2i", 0.3124, 0.839, 0.5331], ["Li", "2i", 0.1268, 0.2409, 0.1145], ["H", "2i", 0.0317, 0.9505, 0.1366], ["H", "2i", 0.0728, 0.7194, 0.2078], ["H", "2i", 0.1799, 0.0583, 0.2795], ["H", "2i", 0.2383, 0.811, 0.8393], ["H", "2i", 0.241, 0.7123, 0.9554], ["H", "2i", 0.2937, 0.7063, 0.2322], ["H", "2i", 0.4112, 0.0623, 0.1804], ["H", "2i", 0.4663, 0.0489, 0.8235], ["P", "2i", 0.2255, 0.203, 0.5304], ["P", "2i", 0.3138, 0.2757, 0.8379], ["P", "2i", 0.4248, 0.5182, 0.6782], ["O", "2i", 0.0299, 0.2221, 0.442], ["O", "2i", 0.1426, 0.0508, 0.1752], ["O", "2i", 0.1417, 0.7329, 0.8764], ["O", "2i", 0.1605, 0.2387, 0.9251], ["O", "2i", 0.1818, 0.6983, 0.2789], ["O", "2i", 0.1887, 0.1682, 0.6834], ["O", "2i", 0.2654, 0.5812, 0.5987], ["O", "2i", 0.3139, 0.0917, 0.4733], ["O", "2i", 0.3351, 0.4443, 0.8047], ["O", "2i", 0.3463, 0.3864, 0.2631], ["O", "2i", 0.4195, 0.3662, 0.5826], ["O", "2i", 0.4449, 0.9426, 0.7886], ["O", "2i", 0.4724, 0.7405, 0.1124]], "relaxed_in": "r²SCAN", "starting_structure": "a measured one from the Crystallography Open Database"}, "values": {"bulk_modulus_GPa": 31.1, "shear_modulus_GPa": 16.4, "young_modulus_GPa": 41.9, "poisson_ratio": 0.28, "elastically_stable": true, "elastic_constants_GPa": {"C11": 74.6, "C12": 19.8, "C13": 19.8, "C22": 50.7, "C23": 17.6, "C33": 51.4, "C44": 12.3, "C55": 17.1, "C66": 16.2, "C14": -2.2, "C15": 3.7, "C16": 0.2, "C24": -2.1, "C25": 2.9, "C26": 3.9, "C34": -3.6, "C35": -1.3, "C36": 2.8, "C45": 1.4, "C46": 0.0, "C56": -2.3}, "density_g_per_cm3": 2.11, "hydrostatic_bulk_modulus_GPa": 29.9, "bulk_modulus_bounds_GPa": [29.9, 32.3], "shear_modulus_bounds_GPa": [15.8, 17.1], "universal_anisotropy_index": 0.5, "bulk_over_shear_modulus": 1.9, "young_moduli_along_x_y_z_GPa": [62.4, 40.9, 41.7], "linear_compressibilities_along_x_y_z_per_TPa": [6.81, 13.6, 12.9], "longitudinal_sound_speed_km_per_s": 5.01, "transverse_sound_speed_km_per_s": 2.79, "mean_sound_speed_km_per_s": 3.11, "debye_temperature_K": 422, "minimum_lattice_thermal_conductivity_W_per_m_K": 1.2}, "ground_state": {"method": "r²SCAN", "program": "dft", "energy_above_hull_meV_per_atom": 26, "magnetic_order": "none"}, "run_times": {"this_property": ["r²SCAN relaxation in a fixed cell for the elastic constants, 13 runs (54 atoms, 40 k-points): from 52 s (9 steps) to 2.1 min (7 steps) on 16 vCPUs, summing to 18 min."]}}